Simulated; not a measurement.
{"formula": "Zr2TiSe6", "space_group": "C2/m", "property": "Seebeck coefficient against doping and temperature", "of": {"carriers": "holes"}, "method": {"name": "Boltzmann equation at a constant relaxation time, on r²SCAN's bands with spin–orbit coupling and without rVV10", "program": "The DFT code and BoltzTraP2 26.3.1", "known_error": "In our tests on six undoped semimetals at 300 K, it had the wrong sign in four, and missed the measured coefficients by 9 to 177 μV/K. In later tests with the DFT code on ScAs and WSi₂, whose bands overlap by over 1 eV, it had the right signs, and missed their small coefficients by up to 7 μV/K. In our tests on 18 doped crystals with gaps under 1 eV in r²SCAN, it missed 76 measured coefficients by 24 μV/K in the median, and nine in ten by under 100."}, "notes": ["BoltzTraP2 interpolated the bands from 529 k-points that symmetry leaves distinct, and misses further points near the edges by about 2 meV.", "The undoped values hang on the gap, and the coefficient above all on the assumption that electrons and holes have the same relaxation time.", "Each mass is that of one parabolic band with as many holes and the same conductivity or Seebeck coefficient. Those are of the holes alone, and count the undoped crystal's own among them.", "The values without an axis are for grains of all orientations side by side. In so low a symmetry the axes are the conductivity's principal ones, which are found anew at each doping and temperature.", "While one sign of carrier conducts, the coefficient depends on how the relaxation time changes with energy, and not on its length. The second set of values has scattering in proportion to the density of states, which in doped crystals missed measurements by more, nearly always falling short, and sometimes had the wrong sign.", "Doping only moves the Fermi level in the static crystal's bands, which is crude at 10²¹ per cm³. Phonon drag and polarons are left out, and whether the crystal can be so doped or so heated isn't calculated."], "caution": "Some of these results are doubtful; see the notes after them.", "values": {"net_doping_per_cm3": [1e+18, 1e+19, 1e+20, 1e+21], "seebeck_coefficient_microvolt_per_K": {"300 K": [125, 206, 102, 30], "600 K": [54, 86, 157, 60], "900 K": [50, 59, 122, 87]}, "seebeck_coefficient_with_scattering_by_density_of_states_microvolt_per_K": {"300 K": [193, 127, 37, 12], "600 K": [128, 127, 88, 26], "900 K": [110, 111, 104, 41]}, "seebeck_coefficient_by_axis_microvolt_per_K": {"best conducting": {"300 K": [70, 189, 93, 32], "600 K": [-24, 14, 139, 64], "900 K": [-27, -16, 73, 89]}, "second": {"300 K": [174, 202, 94, 31], "600 K": [92, 116, 154, 63], "900 K": [77, 85, 134, 91]}, "third": {"300 K": [173, 280, 133, 25], "600 K": [186, 203, 193, 50], "900 K": [182, 185, 189, 76]}}, "conductivity_over_relaxation_time_1e18_per_ohm_m_s": {"300 K": [0.37, 0.96, 7.2, 48], "600 K": [2.9, 3.1, 7.0, 47], "900 K": [7.6, 7.7, 9.7, 46]}, "conductivity_over_relaxation_time_by_axis_1e18_per_ohm_m_s": {"best conducting": {"300 K": [0.53, 1.3, 8.6, 52], "600 K": [4.1, 4.2, 8.1, 52], "900 K": [10, 10, 12, 51]}, "second": {"300 K": [0.46, 1.3, 8.4, 52], "600 K": [3.2, 3.4, 8.1, 51], "900 K": [8.0, 8.2, 11, 51]}, "third": {"300 K": [0.13, 0.36, 4.7, 40], "600 K": [1.5, 1.7, 4.9, 38], "900 K": [4.4, 4.5, 6.7, 36]}}, "undoped_seebeck_coefficient_microvolt_per_K": {"300 K": 74, "600 K": 51, "900 K": 48}, "undoped_seebeck_coefficient_with_scattering_by_density_of_states_microvolt_per_K": {"300 K": 196, "600 K": 128, "900 K": 110}, "undoped_seebeck_coefficient_by_axis_microvolt_per_K": {"best conducting": {"300 K": 12, "600 K": -28, "900 K": -28}, "second": {"300 K": 138, "600 K": 89, "900 K": 76}, "third": {"300 K": 110, "600 K": 183, "900 K": 182}}, "undoped_conductivity_over_relaxation_time_1e18_per_ohm_m_s": {"300 K": 0.34, "600 K": 2.9, "900 K": 7.6}, "undoped_conductivity_over_relaxation_time_by_axis_1e18_per_ohm_m_s": {"best conducting": {"300 K": 0.5, "600 K": 4.1, "900 K": 10}, "second": {"300 K": 0.41, "600 K": 3.2, "900 K": 8.0}, "third": {"300 K": 0.12, "600 K": 1.5, "900 K": 4.3}}, "undoped_carriers_of_each_sign_per_cm3": {"300 K": 2.5e+18, "600 K": 2.8e+19, "900 K": 8.5e+19}, "fermi_level_below_the_valence_band_top_eV": {"300 K": [-0.02, 0.02, 0.12, 0.37], "600 K": [0.0, 0.01, 0.09, 0.36], "900 K": [0.02, 0.03, 0.07, 0.35]}, "conductivity_mass_in_electron_masses": {"300 K": [0.3, 0.31, 0.39, 0.59], "600 K": [0.4, 0.4, 0.43, 0.6], "900 K": [0.47, 0.47, 0.48, 0.62]}, "seebeck_mass_in_electron_masses": {"300 K": [0.53, 0.57, 0.79, 0.99], "600 K": [0.78, 0.78, 0.86, 1.0], "900 K": [0.9, 0.9, 0.92, 1.0]}, "highest_power_factor_over_relaxation_time_1e10_W_per_m_K2_s": {"300 K": 7.7, "600 K": 22, "900 K": 37}, "doping_at_that_power_factor_per_cm3": {"300 K": 2e+20, "600 K": 3e+20, "900 K": 6e+20}, "seebeck_coefficient_at_that_power_factor_microvolt_per_K": {"300 K": 82, "600 K": 115, "900 K": 111}, "with_a_coefficient_of_at_least_100_microvolt_per_K": {"highest_power_factor_over_relaxation_time_1e10_W_per_m_K2_s": {"300 K": 7.5}, "doping_at_that_power_factor_per_cm3": {"300 K": 1e+20}, "seebeck_coefficient_at_that_power_factor_microvolt_per_K": {"300 K": 100}}, "gap_of_these_bands_eV": 0.1}, "structure": {"cell": {"a": 13.891, "b": 3.715, "c": 8.901, "beta": 106.15}, "sites": [["Zr", "4i", 0.3341, 0, 0.6718], ["Ti", "2a", 0, 0, 0], ["Se", "4i", 0.0231, 0, 0.2966], ["Se", "4i", 0.3091, 0, 0.3594], ["Se", "4i", 0.3673, 0, 0.9812]], "relaxed_in": "r²SCAN+rVV10", "starting_structure": "a calculated one from the Alexandria database"}, "ground_state": {"method": "r²SCAN+rVV10", "program": "dft", "energy_above_hull_meV_per_atom": 16, "magnetic_order": "none"}, "notes_on_the_results": {"notes": ["The undoped crystal's own electrons and holes change the coefficient by 10 μV/K or more up to 10¹⁹ per cm³ at 300 K, up to 10²⁰ at 600 K and up to 10²⁰ at 900 K, and the second set's often at heavier doping and lower temperature too. Those values hang on the gap, and on giving electrons and holes the same relaxation time. r²SCAN usually makes a gap too narrow. HSE06 gives these bands a gap of 0.47 eV.", "The bands have a gap of 0.10 eV, against a gap of 0.25 eV without spin–orbit coupling. A narrow gap or an overlap can change much with the method, and these results with it.", "Within 0.3 eV of their top, the valence bands have maxima at Γ (one valley) and at Γ (one valley, 0.04 eV lower).", "The highest power factor is sought among the dopings of 10¹⁷ to 10²¹ per cm³ that give the coefficient the carriers' own sign, and leave the Fermi level within 0.5 eV of the gap. At 300 K its coefficient is under 100 μV/K in size, so the carriers' own conduction of heat would leave a poor thermoelectric.", "The remaining notes are on the crystal's structure and ground state.", "In r²SCAN+rVV10, a gap as narrow as this crystal's is often half the real one, or less."]}, "run_times": {"this_property": ["r²SCAN single point, 2 runs (9 atoms): 23 s (48 k-points) and 50 s (200 k-points) on 4 vCPUs (AMD EPYC).", "r²SCAN single point with band energies (9 atoms, 120 k-points, bands at 139 k-points): 12 s on 16 vCPUs (AMD EPYC).", "r²SCAN single point with band energies (9 atoms, 120 k-points, bands at 20 k-points): 13 s on 4 vCPUs (AMD EPYC).", "r²SCAN+SOC single point with band energies, 3 runs (9 atoms, 96 k-points): from 58 s (bands at 58 k-points) to 2.3 min (bands at 244 k-points) on 16 vCPUs (Intel Xeon), summing to 4.4 min.", "BoltzTraP2, band interpolation and Boltzmann transport (9 atoms, 10 bands, 529 irreducible k-points): 6 s on 4 vCPUs (AMD EPYC).", "BoltzTraP2, band interpolation and search for valleys (9 atoms, 10 bands, 529 irreducible k-points): 5 s on 4 vCPUs (AMD EPYC).", "Together these used 80 vCPU-minutes."]}}